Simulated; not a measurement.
{"formula": "BaAu2SiS4", "space_group": "I222", "property": "Seebeck coefficient against doping and temperature", "of": {"carriers": "holes"}, "method": {"name": "Boltzmann equation at a constant relaxation time, on HSE06's bands with spin–orbit coupling, as our own script fitted them to its levels and r²SCAN's", "program": "The DFT code and BoltzTraP2 26.3.1", "known_error": "In our only tests with gaps over 1 eV in r²SCAN, on three oxides and TiCoSb, whose gaps reach 2.2 eV, it fell short of all 14 measured coefficients, typically by a third."}, "notes": ["BoltzTraP2 interpolated the bands from 161 k-points that symmetry leaves distinct, and misses further points near the edges by about 1 meV.", "Each mass is that of one parabolic band with as many holes and the same conductivity or Seebeck coefficient.", "The values without an axis are for grains of all orientations side by side.", "While one sign of carrier conducts, the coefficient depends on how the relaxation time changes with energy, and not on its length. The second set of values has scattering in proportion to the density of states, which in doped crystals missed measurements by more, nearly always falling short, and sometimes had the wrong sign.", "The highest power factor is sought among the dopings of 10¹⁷ to 10²¹ per cm³ that give the coefficient the carriers' own sign, and leave the Fermi level within 0.5 eV of the gap.", "Doping only moves the Fermi level in the static crystal's bands, which is crude at 10²¹ per cm³. Phonon drag and polarons are left out, and whether the crystal can be so doped or so heated isn't calculated.", "The remaining notes are on the crystal's structure and ground state.", "The gap in r²SCAN+rVV10 is typically 20 to 30% too narrow, by our tests."], "caution": "Some of these results are doubtful; see the notes after them.", "structure": {"cell": {"a": 6.27, "b": 7.654, "c": 7.998}, "sites": [["Ba", "2a", 0, 0, 0], ["Au", "4j", 0, 0.5, 0.1807], ["Si", "2c", 0, 0, 0.5], ["S", "8k", 0.1894, 0.1667, 0.6567]], "relaxed_in": "r²SCAN+rVV10", "starting_structure": "a calculated one, made by putting other elements into a structure from the Materials Project or the Crystallography Open Database and relaxing it with the learned potential PET-OMat"}, "values": {"net_doping_per_cm3": [1e+18, 1e+19, 1e+20, 1e+21], "seebeck_coefficient_microvolt_per_K": {"300 K": [410, 217, 70, null], "600 K": [497, 301, 125, null], "900 K": [549, 352, 167, null]}, "seebeck_coefficient_with_scattering_by_density_of_states_microvolt_per_K": {"300 K": [365, 175, 43, null], "600 K": [448, 253, 85, null], "900 K": [497, 300, 118, null]}, "seebeck_coefficient_by_axis_microvolt_per_K": {"a": {"300 K": [417, 225, 78, null], "600 K": [511, 315, 139, null], "900 K": [568, 371, 185, null]}, "b": {"300 K": [409, 216, 69, null], "600 K": [495, 300, 124, null], "900 K": [546, 350, 164, null]}, "c": {"300 K": [408, 215, 68, null], "600 K": [494, 298, 122, null], "900 K": [545, 348, 163, null]}}, "conductivity_over_relaxation_time_1e18_per_ohm_m_s": {"300 K": [0.059, 0.59, 5.6, null], "600 K": [0.057, 0.57, 5.4, null], "900 K": [0.054, 0.54, 5.1, null]}, "conductivity_over_relaxation_time_by_axis_1e18_per_ohm_m_s": {"a": {"300 K": [0.022, 0.23, 2.4, null], "600 K": [0.024, 0.24, 2.5, null], "900 K": [0.024, 0.24, 2.5, null]}, "b": {"300 K": [0.091, 0.91, 8.5, null], "600 K": [0.087, 0.87, 8.2, null], "900 K": [0.082, 0.81, 7.7, null]}, "c": {"300 K": [0.063, 0.63, 5.9, null], "600 K": [0.06, 0.6, 5.6, null], "900 K": [0.056, 0.56, 5.2, null]}}, "undoped_seebeck_coefficient_microvolt_per_K": {"900 K": -139}, "undoped_seebeck_coefficient_with_scattering_by_density_of_states_microvolt_per_K": {"900 K": -406}, "undoped_seebeck_coefficient_by_axis_microvolt_per_K": {"a": {"900 K": -618}, "b": {"900 K": 185}, "c": {"900 K": -70}}, "undoped_conductivity_over_relaxation_time_1e18_per_ohm_m_s": {"900 K": 0.00014}, "undoped_conductivity_over_relaxation_time_by_axis_1e18_per_ohm_m_s": {"a": {"900 K": 0.00013}, "b": {"900 K": 0.00016}, "c": {"900 K": 0.00014}}, "undoped_carriers_of_each_sign_per_cm3": {"900 K": 1100000000000000.0}, "fermi_level_below_the_valence_band_top_eV": {"300 K": [-0.06, 0.01, 0.14, null], "600 K": [-0.17, -0.05, 0.13, null], "900 K": [-0.31, -0.12, 0.1, null]}, "conductivity_mass_in_electron_masses": {"300 K": [0.48, 0.48, 0.5, null], "600 K": [0.49, 0.5, 0.52, null], "900 K": [0.52, 0.52, 0.55, null]}, "seebeck_mass_in_electron_masses": {"300 K": [0.52, 0.51, 0.52, null], "600 K": [0.51, 0.51, 0.51, null], "900 K": [0.51, 0.51, 0.51, null]}, "highest_power_factor_over_relaxation_time_1e10_W_per_m_K2_s": {"300 K": 3.2, "600 K": 8.6, "900 K": 14}, "doping_at_that_power_factor_per_cm3": {"300 K": 3e+19, "600 K": 8e+19, "900 K": 1e+20}, "seebeck_coefficient_at_that_power_factor_microvolt_per_K": {"300 K": 135, "600 K": 140, "900 K": 148}, "gap_of_these_bands_eV": 1.62}, "ground_state": {"method": "r²SCAN+rVV10", "program": "dft", "energy_above_hull_meV_per_atom": 29, "magnetic_order": "none"}, "notes_on_the_results": {"notes": ["The bands are r²SCAN's, corrected by a fit to HSE06's own levels at 51 k-points. Near the edges the fit misses a point that is left out of it by about 1 meV, on average.", "The bands have a gap of 1.62 eV, against a gap of 1.14 eV in r²SCAN with spin–orbit coupling.", "Within 0.3 eV of their top, the valence bands have maxima at the zone-boundary point k = (0, 0, 1) (one valley). Here k is in the reciprocal axes of the conventional cell. Valleys with a barrier of under 15 meV between them count as one.", "The undoped values hang on the gap, and the coefficient above all on the assumption that electrons and holes have the same relaxation time. At 900 K they hold only for a perfect crystal, since a real one's defects can outnumber so few carriers. At 900 K the coefficient can be tens of μV/K off, since the sums count no state over 18 kT from the Fermi level. At 300 and 600 K the gap is too wide for the sums to give them.", "A null Seebeck coefficient at one doping is where the Fermi level would lie over 0.5 eV beyond the gap, which wasn't calculated."]}, "run_times": {"this_property": ["r²SCAN single point, 2 runs (8 atoms): 7 s (45 k-points) and 14 s (6×6×6 k-mesh) on 4 vCPUs (AMD EPYC).", "r²SCAN single point with band energies, 2 runs (8 atoms, 45 k-points): 8 s (bands at 8 k-points) and 17 s (bands at 75 k-points) on 4 vCPUs (AMD EPYC).", "r²SCAN+SOC single point with band energies, 3 runs (8 atoms, 45 k-points): from 8 s (bands at 46 k-points) to 20 s (bands at 85 k-points) on 16 vCPUs (AMD EPYC), summing to 40 s.", "r²SCAN+SOC single point with band energies (8 atoms, 45 k-points, bands at 8 k-points): 20 s on 4 vCPUs (Intel Xeon).", "Gaussian-process model of a hybrid's correction to the bands, 3 runs: 1 s each on 4 vCPUs (AMD EPYC), summing to 3 s.", "HSE06+SOC single point with band energies, 2 runs (8 atoms, 3×3×3 k-mesh, light settings): 71 s (bands at 24 k-points) and 2.4 min (bands at 19 k-points) on 16 vCPUs.", "BoltzTraP2, band interpolation and Boltzmann transport (8 atoms, 4 bands, 161 irreducible k-points): 4 s on 4 vCPUs (AMD EPYC).", "BoltzTraP2, band interpolation and search for valleys (8 atoms, 4 bands, 161 irreducible k-points): 3 s on 4 vCPUs (AMD EPYC).", "Together these used 73 vCPU-minutes."]}}